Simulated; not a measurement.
{"formula": "CsNaTiO3", "space_group": "Cmcm", "property": "large polarons", "method": {"name": "r²SCAN, by Fröhlich's model and Feynman's solution of it, from the band masses, the Born charges and the vibrations at Γ", "program": "dft", "known_error": "In our tests on six simple semiconductors and halides, the electrons' coupling lay within 20% of the value that follows from measurements in five (listed by Devreese, arXiv:cond-mat/0004497) and was half of it in CuCl (whose measured phonon we took from memory), and holes, edges of d or f bands and compounds of Pb, Bi or Po weren't tested."}, "notes": ["Masses are in electron masses, at the polar phonons' energy from each band edge, and α is the Fröhlich coupling. The model leaves out short-range forces, which can trap a carrier whatever its α.", "Here k is in the reciprocal vectors of the cell that is given.", "The remaining notes are on the crystal's structure and ground state.", "In a wide-gap oxide of Ti, V, Nb, Ta, Mo or W, the gap in r²SCAN is typically 0 to 15% below the measured edge of absorption, by our tests."], "caution": "Some of these results are doubtful; see the notes after them.", "structure": {"cell": {"a": 6.007, "b": 11.207, "c": 5.627}, "sites": [["Cs", "4c", 0, 0.2317, 0.25], ["Na", "4c", 0, 0.9265, 0.25], ["Ti", "4c", 0, 0.5484, 0.25], ["O", "4c", 0, 0.7045, 0.25], ["O", "8e", 0.2885, 0, 0]], "relaxed_in": "r²SCAN", "starting_structure": "a calculated one from the Materials Project"}, "values": {"electron_frohlich_coupling": 4.53, "electron_polaron_binding_meV": 264, "electron_polaron_mass_m_e": 6.8, "hole_frohlich_coupling": 5.78, "hole_polaron_binding_meV": null, "hole_polaron_mass_m_e": null, "mean_longitudinal_polar_phonon_meV": 56}, "ground_state": {"method": "r²SCAN", "program": "dft", "energy_above_hull_meV_per_atom": 0, "magnetic_order": "none"}, "notes_on_the_results": {"notes": ["ε∞ is 3.41 and ε₀ is 10.7, and 1/ε∞ − 1/ε₀, as a mean over directions, is 0.196. The longitudinal polar modes that screen most lie between 25 and 100 meV. One mean stands for them only roughly.", "Electrons, at Γ: the conductivity mass is 1.8, and α uses ⟨√m⟩² = 2.0. Summed over the polar modes, α is 4.53, and with a mean phonon of 54 meV the length √(ħ/2mω) is 5.9 Å. The polaron is bound by 264 meV, and its mass is 6.8. By direction and band, the masses run from about 1.1 to 4.7 or more, so one mass stands for them only roughly. So heavy a carrier, with so short a length, may really be a small polaron, which this model doesn't describe.", "Holes, at the zone-boundary point k = (0, 1, 0): the conductivity mass is 1.7, and α uses ⟨√m⟩² = 3.1. Summed over the polar modes, α is 5.78, and with a mean phonon of 53 meV the length √(ħ/2mω) is 4.8 Å. The polaron is bound by 337 meV, and its mass is 40. With the band's anisotropy, the coupling is taken to add to the polaron's mass as α = 7.63 would in a round band. By direction and band, the masses run from about 0.75 to 21 or more, so one mass stands for them only roughly. The polaron's binding and mass count as no value, since so strongly coupled a carrier may well trap itself and hop, which a large polaron's model doesn't describe."]}, "run_times": {"this_property": ["r²SCAN DFPT Γ-point phonons, permittivity and Born charges with their ground state (12 atoms, 48 k-points, further k-points of its own for the field's response): 19 s on 16 vCPUs (AMD EPYC).", "r²SCAN single point with band energies, 2 runs (12 atoms, 48 k-points, bands at 56 k-points): 12 to 13 s each on 4 vCPUs (AMD EPYC).", "Together these used 6.7 vCPU-minutes."]}}